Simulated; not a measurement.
{"formula": "Rb2BaZn2S4", "space_group": "C2/m", "property": "relaxed structure and formation energy", "method": {"name": "r²SCAN+rVV10", "program": "dft"}, "notes": ["A learned potential took the relaxation's first steps, and DFT finished it. No distortion of lower symmetry was looked for, except any that an order of spins or orbitals brings, so the crystal may be unstable against one.", "The hull is built from a list of measured and predicted phases of these elements, in the same method. Most of those were relaxed by a learned potential and then loosely by DFT, which in a few left the potential's cell as it was.", "A label such as S1 counts that element's sites, in the structure's order.", "The formation energy is relative to bcc Rb, bcc Ba, hcp Zn and orthorhombic S₈.", "Our list of phases has no other structure of this formula, so none was compared.", "The gap in r²SCAN+rVV10 is typically 20 to 30% too narrow, by our tests."], "structure": {"cell": {"a": 16.341, "b": 4.109, "c": 8.309, "beta": 115.06}, "sites": [["Rb", "4i", 0.1234, 0, 0.5586], ["Ba", "2a", 0, 0, 0], ["Zn", "4i", 0.3271, 0, 0.0357], ["S", "4i", 0.2137, 0, 0.1464], ["S", "4i", 0.4715, 0, 0.2473]], "relaxed_in": "r²SCAN+rVV10", "before_relaxation": {"source": "a calculated one from the Alexandria database", "space_group": "C2/m", "cell": {"a": 16.673, "b": 4.186, "c": 8.664, "beta": 116.81}, "sites": [["Rb", "4i", 0.1216, 0, 0.5715], ["Ba", "2a", 0, 0, 0], ["Zn", "4i", 0.3284, 0, 0.0382], ["S", "4i", 0.215, 0, 0.1397], ["S", "4i", 0.4758, 0, 0.2441]]}}, "values": {"formation_energy_eV_per_atom": -1.431, "energy_above_hull_meV_per_atom": 45, "cohesive_energy_eV_per_atom": 3.6, "band_gap_eV": 2.37, "gap_is_direct": false, "least_direct_gap_eV": 2.42, "density_g_per_cm3": 3.73, "volume_Å3_per_atom": 28.08, "magnetic_order": "none", "dimensions_of_bonding": 3, "is_polar": false, "nearest_neighbours_Å": {"Zn–S": 2.27, "Ba–S": 3.08, "Rb–S": 3.37}, "neighbours": {"Rb": "6 S (2 at 3.37, 2 at 3.41 and 2 at 3.43 Å)", "Ba": "6 S (4 at 3.08 and 2 at 3.17 Å) [BaS₆ octahedron, angles 79 to 101°]", "Zn": "4 S (1 at 2.27, 1 at 2.39 and 2 at 2.47 Å) [ZnS₄ tetrahedron, angles 101 to 115°]", "S1": "3 Zn (1 at 2.39 and 2 at 2.47 Å), 1 Ba at 3.17 Å and 2 Rb at 3.43 Å", "S2": "1 Zn at 2.27 Å, 2 Ba at 3.08 Å and 4 Rb (2 at 3.37 and 2 at 3.41 Å)"}, "shortest_distances_of_other_pairs_Å": {"Zn–Zn": 3.11, "Ba–Zn": 3.61, "Rb–Rb": 3.73, "Rb–Zn": 3.73}, "lowest_mixture_of_other_formulas": [{"formula": "Rb2ZnS2", "space_group": "Ibam", "share_of_atoms": 0.417, "formation_energy_eV_per_atom": -1.263, "structure_is_by_analogy": true}, {"formula": "Ba2ZnS3", "space_group": "Pnma", "share_of_atoms": 0.333, "formation_energy_eV_per_atom": -1.981, "structure_is_from": "the Materials Project"}, {"formula": "Rb2Zn3S4", "space_group": "Ibam", "share_of_atoms": 0.25, "formation_energy_eV_per_atom": -1.162, "structure_is_from": "the Materials Project"}], "energy_above_that_mixture_meV_per_atom": 45}, "notes_on_the_results": {"notes": ["Through its 6 S, Ba shares edges with 2 Ba and 4 Zn, and corners with 2 Zn. Through its 4 S, Zn shares edges with 2 Ba and 2 Zn, and corners with 1 Ba and 2 Zn (Zn–S–Zn 113°). That count leaves out Rb.", "No moments survive from a start with parallel spins.", "The band gap is indirect, from the zone-boundary point k = (1, 0, −0.5) to Γ. The least direct gap lies at Γ. Here k is in the reciprocal axes of the conventional cell."], "on_the_method": {"known_error": "On compounds with a large volume per atom in our tests, it missed measured formation enthalpies by 0.06 eV per atom and volumes by 1.7% on average. Its competing phases and elements may have used any of our builds. Put on one zero, their energies agreed within 0.13 meV per atom in nine of ten, but about one magnetic run in fifty ended in another state."}}, "run_times": {"relaxation_and_ground_state": ["The learned potential PET-MAD, first guess at the structure, which DFT may not use (9 atoms): 9 s on 4 vCPUs (Intel Xeon).", "r²SCAN+rVV10 single point, 2 runs (9 atoms): 19 s (48 k-points, spin-polarised) and 23 s (160 k-points) on 4 vCPUs (Intel Xeon).", "r²SCAN+rVV10 relaxation (9 atoms, 48 k-points, 6 steps): 13 s on 16 vCPUs (Intel Xeon).", "r²SCAN+rVV10 single point with band energies (9 atoms, 48 k-points, bands at 85 k-points): 9 s on 16 vCPUs (Intel Xeon).", "r²SCAN+rVV10 single point with band energies (9 atoms, 48 k-points, bands at 21 k-points): 13 s on 4 vCPUs (Intel Xeon).", "Together these used 10 vCPU-minutes."]}}